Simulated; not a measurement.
{"series": "O K edges: added H atoms in amorphous In–Ga–Zn oxides with In:Ga = 1:3", "what_changes": "Zn's share of the cations, and the rate of cooling where the members' names differ in it", "about": "These values are gathered from the members' own records, and the series may have further members that aren't given here. A pair of members is compared in the methods that have both. The methods disagree on it if two put it in opposite orders, each by more than any stated margin, and it's otherwise too close to tell if one is within that margin. Signs are counted likewise. A percentage is null where the mean size is within the margin. Agreement between methods doesn't show that they're right.", "quantities": [{"quantity": "the mean over a film of the change from the perfect film in the edge of a hydroxyl's O at charge +1, in eV", "methods_and_checks": ["Plane-wave PAW DFT in VASP 6.6.1, with the potentials In_d, Ga_d_GW, Zn, O and H, at 450 eV, in a periodic amorphous cell of about 72 metal atoms, made self-consistent at the one k-point (¼, ¼, ¼). Each run begins with a rough one in PBEsol, which in a charged cell gives a BRMIX warning, as it starts from neutral atoms. Every run is a single point at a structure that r²SCAN relaxed in our DFT code, in a cell that a learned potential had quenched. A defect's structure is a minimum from a search about one site. It needn't be the lowest there, nor its charge the stable one. The cell has one defect for about 100 O, and a uniform background cancels any charge. Its O are matched to the perfect film's by the least movement, which also names any vacant site, and a distance from the defect is from the nearest of that site and its H. The O K edge is the absorption of X-rays by one O's 1s electron, in the dipole approximation, as the mean of three polarisations. The cell is made self-consistent, without spin, with a whole 1s electron or half of one taken from that O and from the cell, in the meta-GGA r²SCAN or LAK. With that density held, the empty levels are found at four special k-points. A line's energy is its level, plus the cost in total energy of the whole hole in the same functional, plus one constant for each method, which puts crystalline ZnO's highest peak at 537.6 eV, the median of seven published spectra, which span 1.1 eV. Lines are Gaussians, 1 eV wide at half height, and there are no vibrations or excitations of a second electron. Everything is for 528 to 548 eV. The edge is where the cross-section first reaches 0.25 Mb, the mean energy is weighted by it, and a peak is a maximum that stands out by 3% of the highest. An initial-state shift is the depth of r²SCAN's 1s level with no hole, less the mean in the perfect cell. For that, the levels of the half of the atoms that lie furthest from the defect are aligned with the perfect cell's. The O is the hydroxyl's, or at a vacancy the one within 4 Å whose level the vacancy changes most, up or down. It's compared with the O at the same site of the perfect film. A film's spectrum would be the mean over all its O. The initial-state shifts aren't corrected for the charged defect's periodic images or background. In, Ga and Zn count as bonded to O within 2.65, 2.35 and 2.5 Å, and to H within 2.45, 2.2 and 2.25, and H to O within 1.3. At three sites in r²SCAN with a whole hole, a 3×3×3 mesh in place of the four k-points changed the cross-section by 1% on average, and moved the edge and peaks by at most 0.1 eV, though a faint peak can come or go. No larger cell was tried, and no second code has repeated a spectrum. Six measured peaks of crystalline β-Ga₂O₃, In₂O₃ and Mg(OH)₂ were compared with our nearest ones. On the scale that we had fixed beforehand, from the highest peaks of ZnO and MgO, r²SCAN's with a whole hole were 1.0 eV off on average, or 30% of the peaks' spacing, which misses our bar of 15%. That matched different peaks of MgO, so after seeing the spectra we set the scale here on ZnO alone. On it the miss is 0.5 eV (15%) with a whole hole in either functional, which is no fresh test. Half a hole does as well on the oxides, but gives no separate first peak in the hydroxide. The heights weren't checked, and we found no measured spectrum of a film like these or of a defect. Sites with no such form, which can be most of them, give no value. Two sites that lead to one form count once, and a quantity is over those that have it in all its methods. The methods share their atoms, so they can agree on a difference that is only the sample's scatter."], "members": [{"member": "In:Ga:Zn = 1:3:2, cooled at 10 K/ps", "note": "Over 35 values, with a standard error of about 0.06. In 4, the form lies over another that a wider search found at its site. In 4, the form leaves a lasting rearrangement of the film.", "r²SCAN, whole hole": 1.83, "r²SCAN, half a hole": 2.01, "LAK, whole hole": 1.89}, {"member": "In:Ga:Zn = 1:3:6, cooled at 10 K/ps", "note": "Over 31 values, with a standard error of about 0.07. In 9, the form leaves a lasting rearrangement of the film. In 1, the form relaxes to another structure in HSE06. In 1, the form lies over another that a wider search found at its site.", "r²SCAN, whole hole": 1.79, "r²SCAN, half a hole": 2.04, "LAK, whole hole": 1.85}], "agreement": {"margin": 0.1, "all methods": {"on_each_member's_sign": {"agree": 2, "disagree": 0}, "on_each_pair's_order": {"agree": 0, "disagree": 0, "too_close_to_tell": 1}}, "r²SCAN, half a hole against r²SCAN, whole hole": {"on_each_member's_sign": {"agree": 2, "disagree": 0}, "on_each_pair's_order": {"agree": 0, "disagree": 0, "too_close_to_tell": 1}, "mean_difference": 0.215, "mean_absolute_difference_as_percent_of_the_mean_size": 11.9, "mean_absolute_difference_in_changes_between_members_as_percent_of_their_mean_size": null}, "LAK, whole hole against r²SCAN, whole hole": {"on_each_member's_sign": {"agree": 2, "disagree": 0}, "on_each_pair's_order": {"agree": 0, "disagree": 0, "too_close_to_tell": 1}, "mean_difference": 0.06, "mean_absolute_difference_as_percent_of_the_mean_size": 3.3, "mean_absolute_difference_in_changes_between_members_as_percent_of_their_mean_size": null}}}, {"quantity": "the mean over a film of the change from the perfect film in the mean energy of a hydroxyl's O at charge +1, in eV", "methods_and_checks": ["Plane-wave PAW DFT in VASP 6.6.1, with the potentials In_d, Ga_d_GW, Zn, O and H, at 450 eV, in a periodic amorphous cell of about 72 metal atoms, made self-consistent at the one k-point (¼, ¼, ¼). Each run begins with a rough one in PBEsol, which in a charged cell gives a BRMIX warning, as it starts from neutral atoms. Every run is a single point at a structure that r²SCAN relaxed in our DFT code, in a cell that a learned potential had quenched. A defect's structure is a minimum from a search about one site. It needn't be the lowest there, nor its charge the stable one. The cell has one defect for about 100 O, and a uniform background cancels any charge. Its O are matched to the perfect film's by the least movement, which also names any vacant site, and a distance from the defect is from the nearest of that site and its H. The O K edge is the absorption of X-rays by one O's 1s electron, in the dipole approximation, as the mean of three polarisations. The cell is made self-consistent, without spin, with a whole 1s electron or half of one taken from that O and from the cell, in the meta-GGA r²SCAN or LAK. With that density held, the empty levels are found at four special k-points. A line's energy is its level, plus the cost in total energy of the whole hole in the same functional, plus one constant for each method, which puts crystalline ZnO's highest peak at 537.6 eV, the median of seven published spectra, which span 1.1 eV. Lines are Gaussians, 1 eV wide at half height, and there are no vibrations or excitations of a second electron. Everything is for 528 to 548 eV. The edge is where the cross-section first reaches 0.25 Mb, the mean energy is weighted by it, and a peak is a maximum that stands out by 3% of the highest. An initial-state shift is the depth of r²SCAN's 1s level with no hole, less the mean in the perfect cell. For that, the levels of the half of the atoms that lie furthest from the defect are aligned with the perfect cell's. The O is the hydroxyl's, or at a vacancy the one within 4 Å whose level the vacancy changes most, up or down. It's compared with the O at the same site of the perfect film. A film's spectrum would be the mean over all its O. The initial-state shifts aren't corrected for the charged defect's periodic images or background. In, Ga and Zn count as bonded to O within 2.65, 2.35 and 2.5 Å, and to H within 2.45, 2.2 and 2.25, and H to O within 1.3. At three sites in r²SCAN with a whole hole, a 3×3×3 mesh in place of the four k-points changed the cross-section by 1% on average, and moved the edge and peaks by at most 0.1 eV, though a faint peak can come or go. No larger cell was tried, and no second code has repeated a spectrum. Six measured peaks of crystalline β-Ga₂O₃, In₂O₃ and Mg(OH)₂ were compared with our nearest ones. On the scale that we had fixed beforehand, from the highest peaks of ZnO and MgO, r²SCAN's with a whole hole were 1.0 eV off on average, or 30% of the peaks' spacing, which misses our bar of 15%. That matched different peaks of MgO, so after seeing the spectra we set the scale here on ZnO alone. On it the miss is 0.5 eV (15%) with a whole hole in either functional, which is no fresh test. Half a hole does as well on the oxides, but gives no separate first peak in the hydroxide. The heights weren't checked, and we found no measured spectrum of a film like these or of a defect. Sites with no such form, which can be most of them, give no value. Two sites that lead to one form count once, and a quantity is over those that have it in all its methods. The methods share their atoms, so they can agree on a difference that is only the sample's scatter."], "members": [{"member": "In:Ga:Zn = 1:3:2, cooled at 10 K/ps", "note": "Over 35 values, with a standard error of about 0.04. In 4, the form lies over another that a wider search found at its site. In 4, the form leaves a lasting rearrangement of the film.", "r²SCAN, whole hole": 0.86, "r²SCAN, half a hole": 1.3, "LAK, whole hole": 0.89}, {"member": "In:Ga:Zn = 1:3:6, cooled at 10 K/ps", "note": "Over 31 values, with a standard error of about 0.04. In 9, the form leaves a lasting rearrangement of the film. In 1, the form relaxes to another structure in HSE06. In 1, the form lies over another that a wider search found at its site.", "r²SCAN, whole hole": 0.92, "r²SCAN, half a hole": 1.39, "LAK, whole hole": 0.96}], "agreement": {"margin": 0.06, "all methods": {"on_each_member's_sign": {"agree": 2, "disagree": 0}, "on_each_pair's_order": {"agree": 0, "disagree": 0, "too_close_to_tell": 1}}, "r²SCAN, half a hole against r²SCAN, whole hole": {"on_each_member's_sign": {"agree": 2, "disagree": 0}, "on_each_pair's_order": {"agree": 0, "disagree": 0, "too_close_to_tell": 1}, "mean_difference": 0.455, "mean_absolute_difference_as_percent_of_the_mean_size": 51.1, "mean_absolute_difference_in_changes_between_members_as_percent_of_their_mean_size": 50.0}, "LAK, whole hole against r²SCAN, whole hole": {"on_each_member's_sign": {"agree": 2, "disagree": 0}, "on_each_pair's_order": {"agree": 0, "disagree": 0, "too_close_to_tell": 1}, "mean_difference": 0.035, "mean_absolute_difference_as_percent_of_the_mean_size": 3.9, "mean_absolute_difference_in_changes_between_members_as_percent_of_their_mean_size": 16.7}}}, {"quantity": "the mean over a film of the edge of a hydroxyl's O at charge +1, in eV", "methods_and_checks": ["Plane-wave PAW DFT in VASP 6.6.1, with the potentials In_d, Ga_d_GW, Zn, O and H, at 450 eV, in a periodic amorphous cell of about 72 metal atoms, made self-consistent at the one k-point (¼, ¼, ¼). Each run begins with a rough one in PBEsol, which in a charged cell gives a BRMIX warning, as it starts from neutral atoms. Every run is a single point at a structure that r²SCAN relaxed in our DFT code, in a cell that a learned potential had quenched. A defect's structure is a minimum from a search about one site. It needn't be the lowest there, nor its charge the stable one. The cell has one defect for about 100 O, and a uniform background cancels any charge. Its O are matched to the perfect film's by the least movement, which also names any vacant site, and a distance from the defect is from the nearest of that site and its H. The O K edge is the absorption of X-rays by one O's 1s electron, in the dipole approximation, as the mean of three polarisations. The cell is made self-consistent, without spin, with a whole 1s electron or half of one taken from that O and from the cell, in the meta-GGA r²SCAN or LAK. With that density held, the empty levels are found at four special k-points. A line's energy is its level, plus the cost in total energy of the whole hole in the same functional, plus one constant for each method, which puts crystalline ZnO's highest peak at 537.6 eV, the median of seven published spectra, which span 1.1 eV. Lines are Gaussians, 1 eV wide at half height, and there are no vibrations or excitations of a second electron. Everything is for 528 to 548 eV. The edge is where the cross-section first reaches 0.25 Mb, the mean energy is weighted by it, and a peak is a maximum that stands out by 3% of the highest. An initial-state shift is the depth of r²SCAN's 1s level with no hole, less the mean in the perfect cell. For that, the levels of the half of the atoms that lie furthest from the defect are aligned with the perfect cell's. The O is the hydroxyl's, or at a vacancy the one within 4 Å whose level the vacancy changes most, up or down. It's compared with the O at the same site of the perfect film. A film's spectrum would be the mean over all its O. The initial-state shifts aren't corrected for the charged defect's periodic images or background. In, Ga and Zn count as bonded to O within 2.65, 2.35 and 2.5 Å, and to H within 2.45, 2.2 and 2.25, and H to O within 1.3. At three sites in r²SCAN with a whole hole, a 3×3×3 mesh in place of the four k-points changed the cross-section by 1% on average, and moved the edge and peaks by at most 0.1 eV, though a faint peak can come or go. No larger cell was tried, and no second code has repeated a spectrum. Six measured peaks of crystalline β-Ga₂O₃, In₂O₃ and Mg(OH)₂ were compared with our nearest ones. On the scale that we had fixed beforehand, from the highest peaks of ZnO and MgO, r²SCAN's with a whole hole were 1.0 eV off on average, or 30% of the peaks' spacing, which misses our bar of 15%. That matched different peaks of MgO, so after seeing the spectra we set the scale here on ZnO alone. On it the miss is 0.5 eV (15%) with a whole hole in either functional, which is no fresh test. Half a hole does as well on the oxides, but gives no separate first peak in the hydroxide. The heights weren't checked, and we found no measured spectrum of a film like these or of a defect. Sites with no such form, which can be most of them, give no value. Two sites that lead to one form count once, and a quantity is over those that have it in all its methods. The methods share their atoms, so they can agree on a difference that is only the sample's scatter."], "members": [{"member": "In:Ga:Zn = 1:3:2, cooled at 10 K/ps", "note": "Over 35 values, with a standard error of about 0.07. In 4, the form lies over another that a wider search found at its site. In 4, the form leaves a lasting rearrangement of the film.", "r²SCAN, whole hole": 533.67, "r²SCAN, half a hole": 533.82, "LAK, whole hole": 533.66}, {"member": "In:Ga:Zn = 1:3:6, cooled at 10 K/ps", "note": "Over 31 values, with a standard error of about 0.07. In 9, the form leaves a lasting rearrangement of the film. In 1, the form relaxes to another structure in HSE06. In 1, the form lies over another that a wider search found at its site.", "r²SCAN, whole hole": 533.64, "r²SCAN, half a hole": 533.79, "LAK, whole hole": 533.62}], "agreement": {"margin": 0.11, "all methods": {"on_each_member's_sign": {"agree": 2, "disagree": 0}, "on_each_pair's_order": {"agree": 0, "disagree": 0, "too_close_to_tell": 1}}, "r²SCAN, half a hole against r²SCAN, whole hole": {"on_each_member's_sign": {"agree": 2, "disagree": 0}, "on_each_pair's_order": {"agree": 0, "disagree": 0, "too_close_to_tell": 1}, "mean_difference": 0.15, "mean_absolute_difference_as_percent_of_the_mean_size": 0.0, "mean_absolute_difference_in_changes_between_members_as_percent_of_their_mean_size": null}, "LAK, whole hole against r²SCAN, whole hole": {"on_each_member's_sign": {"agree": 2, "disagree": 0}, "on_each_pair's_order": {"agree": 0, "disagree": 0, "too_close_to_tell": 1}, "mean_difference": -0.015, "mean_absolute_difference_as_percent_of_the_mean_size": 0.0, "mean_absolute_difference_in_changes_between_members_as_percent_of_their_mean_size": null}}}, {"quantity": "the mean over a film of the mean energy of a hydroxyl's O at charge +1, in eV", "methods_and_checks": ["Plane-wave PAW DFT in VASP 6.6.1, with the potentials In_d, Ga_d_GW, Zn, O and H, at 450 eV, in a periodic amorphous cell of about 72 metal atoms, made self-consistent at the one k-point (¼, ¼, ¼). Each run begins with a rough one in PBEsol, which in a charged cell gives a BRMIX warning, as it starts from neutral atoms. Every run is a single point at a structure that r²SCAN relaxed in our DFT code, in a cell that a learned potential had quenched. A defect's structure is a minimum from a search about one site. It needn't be the lowest there, nor its charge the stable one. The cell has one defect for about 100 O, and a uniform background cancels any charge. Its O are matched to the perfect film's by the least movement, which also names any vacant site, and a distance from the defect is from the nearest of that site and its H. The O K edge is the absorption of X-rays by one O's 1s electron, in the dipole approximation, as the mean of three polarisations. The cell is made self-consistent, without spin, with a whole 1s electron or half of one taken from that O and from the cell, in the meta-GGA r²SCAN or LAK. With that density held, the empty levels are found at four special k-points. A line's energy is its level, plus the cost in total energy of the whole hole in the same functional, plus one constant for each method, which puts crystalline ZnO's highest peak at 537.6 eV, the median of seven published spectra, which span 1.1 eV. Lines are Gaussians, 1 eV wide at half height, and there are no vibrations or excitations of a second electron. Everything is for 528 to 548 eV. The edge is where the cross-section first reaches 0.25 Mb, the mean energy is weighted by it, and a peak is a maximum that stands out by 3% of the highest. An initial-state shift is the depth of r²SCAN's 1s level with no hole, less the mean in the perfect cell. For that, the levels of the half of the atoms that lie furthest from the defect are aligned with the perfect cell's. The O is the hydroxyl's, or at a vacancy the one within 4 Å whose level the vacancy changes most, up or down. It's compared with the O at the same site of the perfect film. A film's spectrum would be the mean over all its O. The initial-state shifts aren't corrected for the charged defect's periodic images or background. In, Ga and Zn count as bonded to O within 2.65, 2.35 and 2.5 Å, and to H within 2.45, 2.2 and 2.25, and H to O within 1.3. At three sites in r²SCAN with a whole hole, a 3×3×3 mesh in place of the four k-points changed the cross-section by 1% on average, and moved the edge and peaks by at most 0.1 eV, though a faint peak can come or go. No larger cell was tried, and no second code has repeated a spectrum. Six measured peaks of crystalline β-Ga₂O₃, In₂O₃ and Mg(OH)₂ were compared with our nearest ones. On the scale that we had fixed beforehand, from the highest peaks of ZnO and MgO, r²SCAN's with a whole hole were 1.0 eV off on average, or 30% of the peaks' spacing, which misses our bar of 15%. That matched different peaks of MgO, so after seeing the spectra we set the scale here on ZnO alone. On it the miss is 0.5 eV (15%) with a whole hole in either functional, which is no fresh test. Half a hole does as well on the oxides, but gives no separate first peak in the hydroxide. The heights weren't checked, and we found no measured spectrum of a film like these or of a defect. Sites with no such form, which can be most of them, give no value. Two sites that lead to one form count once, and a quantity is over those that have it in all its methods. The methods share their atoms, so they can agree on a difference that is only the sample's scatter."], "members": [{"member": "In:Ga:Zn = 1:3:2, cooled at 10 K/ps", "note": "Over 35 values, with a standard error of about 0.05. In 4, the form lies over another that a wider search found at its site. In 4, the form leaves a lasting rearrangement of the film.", "r²SCAN, whole hole": 539.43, "r²SCAN, half a hole": 540.18, "LAK, whole hole": 539.41}, {"member": "In:Ga:Zn = 1:3:6, cooled at 10 K/ps", "note": "Over 31 values, with a standard error of about 0.05. In 9, the form leaves a lasting rearrangement of the film. In 1, the form relaxes to another structure in HSE06. In 1, the form lies over another that a wider search found at its site.", "r²SCAN, whole hole": 539.51, "r²SCAN, half a hole": 540.23, "LAK, whole hole": 539.49}], "agreement": {"margin": 0.07, "all methods": {"on_each_member's_sign": {"agree": 2, "disagree": 0}, "on_each_pair's_order": {"agree": 0, "disagree": 0, "too_close_to_tell": 1}}, "r²SCAN, half a hole against r²SCAN, whole hole": {"on_each_member's_sign": {"agree": 2, "disagree": 0}, "on_each_pair's_order": {"agree": 0, "disagree": 0, "too_close_to_tell": 1}, "mean_difference": 0.735, "mean_absolute_difference_as_percent_of_the_mean_size": 0.1, "mean_absolute_difference_in_changes_between_members_as_percent_of_their_mean_size": 37.5}, "LAK, whole hole against r²SCAN, whole hole": {"on_each_member's_sign": {"agree": 2, "disagree": 0}, "on_each_pair's_order": {"agree": 1, "disagree": 0}, "mean_difference": -0.02, "mean_absolute_difference_as_percent_of_the_mean_size": 0.0, "mean_absolute_difference_in_changes_between_members_as_percent_of_their_mean_size": 0.0}}}]}